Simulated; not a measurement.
{"step": "Ti(CH3)Cl* → Ti(CH3)* + Cl*", "face": "C54-TiSi₂(131)", "about": "Part of a network of reactions for the thermal atomic layer deposition of TiSi2 on itself. The slab was cut from the crystal at rev-vdW-DF2's lattice (a = 4.805, b = 8.267, c = 8.541 Å), and is 7.5 Å thick, with its lowest 50% of atoms held and Si and Ti outermost. In rev-vdW-DF2 its surface energy is 10% above that of the lowest face that was tried, (111), at chemical potentials midway between those of the film's equilibria with its two neighbouring solids. In rev-vdW-DF2's tests of this slab with Cl, CO and an adatom, a finer k-mesh than the energies' moved an energy of adsorption by up to 0.01 eV (0.8%), a wider cell (where the site was the same) by 0.008 eV (0.5%), and more held layers by 0.01 eV (0.7%), where the percentages are of those energies' mean size. By rev-vdW-DF2's static energies this ending would take up more Si even at the film's Si-poor limit, so a lone fragment here binds to a face that would probably be partly covered. The film is taken to be this form of the crystal, though it may grow in another, or be amorphous.", "method": "Plane-wave PAW DFT in our DFT code. rev-vdW-DF2 made the structures and vibrations, from starts that learned potentials proposed, and r²SCAN+rVV10, optB88-vdW and RPBE are single points on those structures. optB88-vdW is close kin to rev-vdW-DF2, so their agreement shows little, and RPBE has no dispersion, so it binds large fragments too weakly. A star marks what is adsorbed. Each fragment is alone in its cell on a clean face, where a film that grows is crowded and rough. Energies are electronic, with no zero-point energy unless they say so. The slab is Ti24Si48, with its lowest 36 atoms held, in a cell of 1.11 nm² by 25 Å, with a dipole correction. Its k-mesh is 2×2 shifted for structures and 3×3 shifted for energies, which are extrapolated from a Gaussian smearing of 0.2 eV. Each energy had a search for lower electronic states. rev-vdW-DF2's also tested for a magnet, and the other methods have spin only where it found one. Wavenumbers are with the slab held still, so by the reduced mass the stretch of a bond to one of its atoms is too low, by up to about half where that atom is much the lighter. Reactants and products are each at their lowest found, and apart, from runs that aren't among those timed here. Atoms count as bonded within 1.22 times the sum of their covalent radii plus 0.1 Å, and hollows of different stacking aren't told apart.", "search": "The learned potential PET-MAD began 18 scans and 40 guesses with the bonds half made, and refined the lowest, which it also tried at 24 other places. Another learned potential climbed from 32 copies of the lowest tops. DFT tried 3 of the lowest paths, and a lower one may exist. Moves between sites and conformers are taken to be faster than the step. One calculator jumped between all these structures, which is the likely cause of any warning on its trajectory's energy.", "known_errors": ["Against 15 barriers of small molecules on Ru, Rh, Ir and NiAl, derived from measurements (three are those of functionals that match molecular beams, one of them RPBE), the mean absolute error was 0.41 eV (46% of the mean size) in rev-vdW-DF2, 0.50 (55%) in r²SCAN+rVV10, 0.35 (39%) in optB88-vdW and 0.16 (18%) in RPBE. On average rev-vdW-DF2 put the 7 from the gas 0.56 eV (77%) too low, the 5 splittings on the surface 0.29 eV (31%) too low and the 3 recombinations 0.28 eV (22%) too high. In rev-vdW-DF2, 29 differences between them of over 0.2 eV (0.87 on average) were 58% off, and 86% had the right sign. So rev-vdW-DF2 missed our pass mark (0.2 eV and 25%, with differences under 50% off and 85% right in sign). RPBE met it. Trends between faces are barely tested. No measured case had a halogen, a precursor or a large ligand, or was on Mo or a silicide.", "In all 26 whole reactions that were checked against tabulated enthalpies (of metal halides, carbonyls and RuO₄), all four methods put the way from the gaseous precursor to the film too far uphill, by a mean 1.6 to 1.9 eV a molecule (47% to 57% of the mean size). Their spread doesn't show this error, and how it's shared among the steps is unknown.", "A random 162 steps were searched again on PET-MAD alone, about three times as hard and from another seed. In rev-vdW-DF2 its top was over 0.1 eV lower (about 14% of a typical barrier) in 24, and that much higher in 11. Only 10 of the lower ones were converged saddles that lead to the products, and those were at most 0.5 eV lower.", "As a test of the program alone, VASP made r²SCAN+rVV10 single points on the same structures for 1099 steps of smaller fragments without spin. Its barriers differed from our DFT code's by a mean 0.004 eV (0.6% of their mean size), and by at most 0.03."], "outcome": "The top is a saddle that was converged on DFT's forces, with a negative curvature along its mode. DFT relaxations from its two sides gave the structures before and after it. Those could stop at 0.05 eV/Å, so either may be a shelf and no true minimum.", "top_above_the_reactants_eV": {"rev-vdW-DF2": 1.32, "r²SCAN+rVV10": 1.46, "optB88-vdW": 1.29, "RPBE": 1.29, "range": "0.17 eV, 13% of their mean size (0.17 eV without RPBE)"}, "reaction_energy_eV": {"rev-vdW-DF2": 1.04, "r²SCAN+rVV10": 1.05, "optB88-vdW": 1.0, "RPBE": 0.96, "range": "0.09 eV, 9% of their mean size (0.05 eV without RPBE)", "signs": "agree"}, "rates": {"about": "By transition-state theory, at kT/h over the highest in free energy of the top and the two sides, with no tunnelling, diffusion or count of equivalent paths. Where two fragments meet, a constant is per site, and is to be multiplied by both coverages. The adsorbate's atoms vibrate harmonically on a rigid slab, with imaginary modes and those under 50 cm⁻¹ raised to that, which understates the entropy of what is loosely bound.", "°C": [200, 300, 400], "forward": {"rev-vdW-DF2_zero_point_change_to_the_top_eV": -0.01, "rev-vdW-DF2_prefactor_over_the_top_at_300_°C_per_s": "7.8e+12", "log10_rate_constant_per_s": {"rev-vdW-DF2": [-1.0, 1.4, 3.1], "r²SCAN+rVV10": [-2.6, 0.1, 2.0], "optB88-vdW": [-0.7, 1.7, 3.4], "RPBE": [-0.7, 1.7, 3.3], "range": [1.9, 1.6, 1.4], "range_without_RPBE": [1.9, 1.6, 1.4]}}, "backward": {"rev-vdW-DF2_zero_point_change_to_the_top_eV": 0.01, "rev-vdW-DF2_prefactor_over_the_top_at_300_°C_per_s": "2.1e+12", "log10_rate_constant_per_s": {"rev-vdW-DF2": [9.3, 9.8, 10.2], "r²SCAN+rVV10": [7.9, 8.7, 9.2], "optB88-vdW": [9.3, 9.8, 10.2], "RPBE": [8.8, 9.4, 9.8], "range": [1.4, 1.1, 1.0], "range_without_RPBE": [1.4, 1.1, 1.0]}}}, "in_rev-vdW-DF2": {"apart": {"Ti(CH3)Cl*": "Ti to 3 Si and 2 Ti; C to 1 Ti; Cl to 1 Ti", "Ti(CH3)*": "Ti to 3 Si and 2 Ti; C to 1 Ti", "Cl*": "Cl to 1 Ti"}, "along_the_path": {"before": {"eV_against_the_top_on_the_structures_mesh": -1.29, "parting_Ti1–Cl6_Å": 2.37, "bonded": "Ti to 3 Si and 2 Ti; C to 1 Ti; Cl to 1 Ti"}, "top": {"eV_against_the_top_on_the_structures_mesh": 0.0, "parting_Ti1–Cl6_Å": 3.23, "bonded": "Ti to 3 Si and 1 Ti; C to 1 Ti; Cl to 1 Ti"}, "after": {"eV_against_the_top_on_the_structures_mesh": -0.33, "parting_Ti1–Cl6_Å": 4.64, "bonded": "Ti to 4 Si and 2 Ti; C to 1 Ti; Cl to 1 Ti"}}, "at_the_top": {"bonds_to_the_slab_Å": {"Ti1–Si(s)": [2.37, 2.6, 2.95], "Ti1–Ti(s)": [2.81], "C2–Ti(s)": [2.31], "Cl6–Ti(s)": [2.35]}, "own_bonds_Å": {"Ti1–C2": 2.19, "C2–H3": 1.1, "C2–H4": 1.12, "C2–H5": 1.12}, "bader_charge_e": -0.0, "bader_charges_e": {"Ti1": 1.22, "C2": -0.56, "H3": 0.04, "H4": -0.03, "H5": -0.01, "Cl6": -0.67}, "work_function_eV": {"clean": 4.38, "with_it": 4.37}, "d_band_centre_of_the_bonded_atoms_when_clean_eV": 0.95, "largest_move_of_a_slab_atom_Å": 0.44, "wavenumbers_cm-1": "95i 63 75 129 147 202 242 263 292 419 539 581 1195 1320 1373 2775 2826 2979", "structure_Å": "Ti1 0.00 0.00 1.38; C2 0.43 -1.95 2.27; H3 1.44 -1.96 2.71; H4 -0.28 -1.56 3.05; H5 0.11 -3.02 2.18; Cl6 3.04 0.56 2.34; Si(s) -0.45 -0.19 -0.94; Si(s) 1.13 1.84 -0.07; Si(s) -2.34 -1.36 0.22; Ti(s) 0.24 -2.45 0.03; Ti(s) 3.78 0.77 0.12"}}, "run_times": ["a search for a fragment's poses with the learned potential PET-MAD (78 atoms): 476 s on 16 vCPUs (Intel Xeon).", "a search for a step's saddles with the learned potential PET-MAD (78 atoms): 1,319 s on 16 vCPUs (AMD EPYC).", "rev-vdW-DF2 search for a saddle and its ends in our DFT code, with the learned potential PET-MAD choosing the steps, 2 runs (78 atoms): 367 to 4,980 s each on 16 vCPUs (AMD EPYC, Intel Xeon).", "rev-vdW-DF2 relaxation of a slab in our DFT code (72 atoms): 31 s on 16 vCPUs (AMD EPYC).", "rev-vdW-DF2 single point on a slab in our DFT code, with a search for lower electronic states, 3 runs (72 to 78 atoms): 14 to 686 s each on 16 vCPUs (AMD EPYC, Intel Xeon).", "r²SCAN+rVV10 single point on a slab in our DFT code, with a search for lower electronic states, 2 runs (72 to 78 atoms): 104 to 192 s each on 16 vCPUs (AMD EPYC, Intel Xeon).", "optB88-vdW single point on a slab in our DFT code, with a search for lower electronic states, 2 runs (72 to 78 atoms): 31 to 194 s each on 16 vCPUs (AMD EPYC, Intel Xeon).", "RPBE single point on a slab in our DFT code, with a search for lower electronic states, 2 runs (72 to 78 atoms): 40 to 45 s each on 16 vCPUs (AMD EPYC, Intel Xeon).", "searches for saddles and their ends with a learned potential, and not DFT (78 atoms): 36 s on one shared H100.", "rev-vdW-DF2 force constants of an adsorbate by finite differences in our DFT code (78 atoms): 485 s on 16 vCPUs (AMD EPYC)."]}